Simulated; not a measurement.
{"formula": "Nb4InC2Bi", "space_group": "P-6m2", "property": "orbital make-up of the electronic states", "method": {"name": "r²SCAN, with Löwdin's projections of the states", "program": "our DFT code", "known_error": "In our tests on 61 crystals, our DFT code and VASP agreed within 0.05 eV on a centre and 1 point on a share nine times in ten, but another choice of orbitals often changes a share by 10 to 60% of itself, and typically moves a centre by 0.1 eV, or by 0.3 for an early metal's d and 0.7 for a metal's p."}, "notes": ["Our DFT code projects the states on free atoms' orbitals, made orthogonal by Löwdin's method, and our own script averages over energy, so counts and shares are approximate.", "A shell's centre is the mean energy of the middle 80% of its filled states, over all its element's atoms, and its marks are the means around their 10% and 90% points. Its count includes its share of the bonds, so a formally empty shell has one too.", "Energies are from the Fermi level, and states are counted down to −17 eV. A shell may have gaps between its marks, so its centre is a mean and needn't be a level. Weight in a distant band can pull a mark far out, and the centre too.", "Densities of states are of both spins, and are converged to about 5%, except beside narrow peaks and in dips. Those at the Fermi level are averaged over about 0.1 eV, so beside a steep edge they take in its tail.", "The rest of the states lies in shells that aren't named, such as most elements' outer s, or in no orbital, as between the atoms. Most metals' empty p shells aren't projected on, so their neighbours' counts and shares take in part of that weight.", "These states are calculated without spin–orbit coupling, which would split Bi 6p and In 5p."], "values": {"filled_shells": {"Nb 4d": {"electrons_per_atom": 4.1, "centre_eV": -3.12, "lower_mark_eV": null, "upper_mark_eV": -0.5}, "In 5s": {"electrons_per_atom": 1.1, "centre_eV": -5.8, "lower_mark_eV": -8.3, "upper_mark_eV": -3.0}, "In 5p": {"electrons_per_atom": 2.1, "centre_eV": -2.94, "lower_mark_eV": -7.0, "upper_mark_eV": -1.1}, "C 2p": {"electrons_per_atom": 3.2, "centre_eV": -4.63, "lower_mark_eV": -5.9, "upper_mark_eV": -3.3}, "Bi 6s": {"electrons_per_atom": 1.6, "centre_eV": -11.91, "lower_mark_eV": -14.0, "upper_mark_eV": -6.9}, "Bi 6p": {"electrons_per_atom": 3.3, "centre_eV": -4.01, "lower_mark_eV": null, "upper_mark_eV": -1.0}}, "states_at_the_fermi_level_per_eV_per_atom": 0.42, "mean_states_per_eV_per_atom_in_ranges_from_the_fermi_level": {"−1.5 to 0 eV": 0.45, "−0.3 to 0 eV": 0.49, "0 to 0.3 eV": 0.42, "0 to 1.5 eV": 0.6}, "shares_at_the_fermi_level_percent": {"Nb 4d": 75, "Bi 6p": 9, "C 2p": 5, "In 5p": 4, "In 5s": 1, "Bi 6s": 1, "the rest": 4}, "states_at_the_fermi_level_per_eV_per_atom_of_its_element": {"Nb 4d": 0.63, "In 5s": 0.041, "In 5p": 0.14, "C 2p": 0.09, "Bi 6s": 0.03, "Bi 6p": 0.31}}, "structure": {"cell": {"a": 3.294, "c": 13.887}, "sites": [["Nb", "2g", 0, 0, 0.3321], ["Nb", "2h", "1/3", "2/3", 0.1701], ["In", "1a", 0, 0, 0], ["C", "2i", "2/3", "1/3", 0.2513], ["Bi", "1d", "1/3", "2/3", 0.5]], "relaxed_in": "r²SCAN", "starting_structure": "a calculated one from the Open Quantum Materials Database"}, "ground_state": {"method": "r²SCAN", "program": "our DFT code", "energy_above_hull_meV_per_atom": 102, "magnetic_order": "none"}, "notes_on_the_results": {"notes": ["Part of Nb 4d lies far down, among the s bands, which pull its lower mark down to −7.8 eV, so that isn't given as a value.", "Part of Bi 6p lies far down, among the s bands, which pull its lower mark down to −7.6 eV, so that isn't given as a value.", "Within 1.5 eV of the Fermi level the density of states, per eV and atom and averaged over about 0.1 eV, is highest (0.79) at the upper end of that range. Within 1.5 eV of the Fermi level it is lowest (0.28) at the lower end of that range."]}, "run_times": {"this_property": ["Our DFT code, r²SCAN single point with density of states (8 atoms, 432 k-points, 2,645-point k-mesh for the density of states): 56 s on 4 vCPUs (Intel Xeon)."]}}